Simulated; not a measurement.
{"formula": "Ga2Te5", "space_group": "Cmc2_1", "property": "piezoelectric response", "method": {"name": "r²SCAN+rVV10, from the Berry phases and stresses of strained cells, the Born charges and the vibrations at Γ, at 0 K, with the response to a field in r²SCAN", "program": "dft", "known_error": "In our tests of r²SCAN on three crystals like wurtzite, d₃₃ was 2 to 20% from the measured one, and a soft crystal's coefficients, or those whose electrons' and atoms' parts largely cancel, can be much further off."}, "notes": ["The coefficients are the independent ones of one domain, in Voigt's notation, with x along a and y in the plane of a and b. e is for a held strain, and d for a free crystal. Both change sign in the inverted crystal.", "The values leave out spin–orbit coupling.", "The remaining notes are on the crystal's structure and ground state.", "Without spin–orbit coupling, a narrow gap in r²SCAN+rVV10 of a compound of Sb, Te, Hg or Tl can be too wide as well as too narrow."], "caution": "Some of these results are doubtful; see the notes after them.", "values": {"largest_longitudinal_e_C_per_m2": 0.96, "largest_longitudinal_d_pC_per_N": 66.7, "largest_shear_d_pC_per_N": 171, "size_of_hydrostatic_d_pC_per_N": 4.4, "largest_longitudinal_g_mV_m_per_N": 123, "largest_thickness_coupling_k2_percent": 5.1, "largest_shear_thickness_coupling_k2_percent": 21.1, "largest_clamped_film_e31f_C_per_m2": 1.34, "largest_harvesting_figure_GPa": 3.6, "e_C_per_m2": {"e15": 1.2, "e24": 0.07, "e31": 0.03, "e32": 0.02, "e33": 0.14}, "d_pC_per_N": {"d15": 171, "d24": 6.1, "d31": -0.2, "d32": -0.6, "d33": 5.1}, "elastic_constants_GPa": {"C11": 69.0, "C12": 16.1, "C13": 10.1, "C22": 32.3, "C23": 8.4, "C33": 28.1, "C44": 11.3, "C55": 7.0, "C66": 17.9}}, "structure": {"cell": {"a": 4.163, "b": 16.073, "c": 13.551}, "sites": [["Ga", "4a", 0, 0.0042, 0], ["Ga", "4a", 0, 0.3868, 0.343], ["Te", "4a", 0, 0.014, 0.802], ["Te", "4a", 0, 0.1442, 0.5707], ["Te", "4a", 0, 0.239, 0.2692], ["Te", "4a", 0, 0.3083, 0.9193], ["Te", "4a", 0, 0.3969, 0.5416]], "relaxed_in": "r²SCAN+rVV10", "starting_structure": "a guess, made by putting other elements into another crystal's structure, and relaxing or resizing it with learned potentials"}, "ground_state": {"method": "r²SCAN+rVV10", "program": "dft", "energy_above_hull_meV_per_atom": 8, "magnetic_order": "none"}, "notes_on_the_results": {"notes": ["The longitudinal e is largest in size along (x, y, z) = (0.80, 0.00, 0.59), at +0.96 C/m². Of that, +0.11 comes from the electrons with the atoms held, and +0.85 from the atoms' shifts, to which the vibration at 53 cm⁻¹ (100% Te, by kinetic energy) gives +0.92.", "A plate's most nearly longitudinal thickness vibration has a coupling k² of up to 5.1%, with the plate's normal along (x, y, z) = (0.53, 0.00, 0.85). Along it, the static permittivity with the cell held is 33.9, and the stiffness against stretching is 30 GPa. A shear thickness vibration's k² is up to 21.1%, with the normal along a. Its motion is along (x, y, z) = (0.00, 0.00, 1.00), with an e of 1.20 C/m² in size and a stiffness at zero field of 7.0 GPa. The static permittivity along that normal is 86.9.", "In a film that its substrate holds in the plane, the transverse coefficient e₃₁,f, which is the charge on its faces for a stretch in the plane, is up to 1.34 C/m² in size, with the film's normal along (x, y, z) = (0.83, 0.00, 0.56). With that normal, e₃₁,f is −1.34 C/m² for a stretch along (x, y, z) = (−0.56, 0.00, 0.83), against −0.30 for one across that. Of the −1.34, −0.11 comes from the electrons with the atoms held, and −1.23 from the atoms' shifts, to which the vibration at 53 cm⁻¹ (100% Te, by kinetic energy) gives −1.38. The harvesting figure e₃₁,f²/ε is up to 3.6 GPa, with the normal along (x, y, z) = (0.59, 0.00, 0.81), where e₃₁,f is 1.14 C/m² in size and the film's relative permittivity is 40.5.", "In size, the largest longitudinal d is 66.7 pC/N, along (x, y, z) = (0.81, 0.00, 0.59). The largest voltage coefficient g of a plate with electrodes on its faces, which is d over the free crystal's permittivity, both along its normal, is 123 mV m/N, along (x, y, z) = (0.55, 0.00, 0.84). The largest shear coefficient of any cut is 171 pC/N in size, with the field along a, and the shear in a plane that contains the field. The hydrostatic coefficient, which is the polarisation that an equal pressure on all sides gives, is 4.4 pC/N in size. For a field along the polar axis, in whichever sense gives the larger result, the least of the three principal strain coefficients is −0.6 pC/N. That is no further from zero than its error of 0.8 pC/N, so its sign isn't settled.", "A run warned that its k-mesh is coarse for the Berry phase, since the states at two neighbouring points overlap by only 0.77. So e and the figures that follow from it may be off, by an amount that we haven't tested.", "The lowest vibration at Γ, at 17 cm⁻¹, is too near zero to tell whether the crystal would distort.", "The remaining notes are on the crystal's structure and ground state.", "The crystal lies 8 meV per atom above another structure of this formula, one from the Materials Project in space group I4/m."]}, "run_times": {"this_property": ["r²SCAN+rVV10 finite-difference Γ-point phonons with their ground state (14 atoms, 81 k-points): 5.5 min on 16 vCPUs (Intel Xeon).", "r²SCAN DFPT permittivity and Born charges with their ground state (14 atoms, 81 k-points, 144-point k-mesh for the density and further k-points of its own for the field's response): 1.8 min on 16 vCPUs (AMD EPYC).", "r²SCAN+rVV10 single point with Berry-phase polarisation, 7 runs (14 atoms, 192 k-points): 33 to 67 s each on 16 vCPUs (Intel Xeon), summing to 5.6 min.", "Together these used 3.4 vCPU-hours."]}}